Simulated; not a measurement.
{"formula": "AgZnRhF6", "space_group": "P-31c", "property": "Seebeck coefficient against doping and temperature", "of": {"carriers": "holes"}, "method": {"name": "Boltzmann equation at a constant relaxation time, on HSE06's bands with spin–orbit coupling, as our own script fitted them to its levels and r²SCAN's", "program": "The DFT code and BoltzTraP2 26.3.1", "known_error": "In our only tests with gaps over 1 eV in r²SCAN, on three oxides and TiCoSb, whose gaps reach 2.2 eV, it fell short of all 14 measured coefficients, typically by a third."}, "notes": ["BoltzTraP2 interpolated the bands from 58 k-points that symmetry leaves distinct, and misses further points near the edges by about 3 meV.", "Each mass is that of one parabolic band with as many holes and the same conductivity or Seebeck coefficient.", "The values without an axis are for grains of all orientations side by side.", "While one sign of carrier conducts, the coefficient depends on how the relaxation time changes with energy, and not on its length. The second set of values has scattering in proportion to the density of states, which in doped crystals missed measurements by more, nearly always falling short, and sometimes had the wrong sign.", "Doping only moves the Fermi level in the static crystal's bands, which is crude at 10²¹ per cm³. Phonon drag and polarons are left out, and whether the crystal can be so doped or so heated isn't calculated.", "The remaining notes are on the crystal's structure and ground state.", "r²SCAN puts Cu's and Ag's filled d levels too high, so such a compound's gap is typically 1 to 2 eV too narrow, and can close."], "caution": "Some of these results are doubtful; see the notes after them.", "values": {"net_doping_per_cm3": [1e+18, 1e+19, 1e+20, 1e+21], "seebeck_coefficient_microvolt_per_K": {"300 K": [754, 556, 358, 165], "600 K": [823, 624, 426, 230], "900 K": [861, 662, 464, 266]}, "seebeck_coefficient_with_scattering_by_density_of_states_microvolt_per_K": {"300 K": [693, 495, 298, 112], "600 K": [781, 582, 384, 190], "900 K": [837, 638, 440, 245]}, "seebeck_coefficient_by_axis_microvolt_per_K": {"a": {"300 K": [750, 552, 354, 161], "600 K": [820, 621, 423, 226], "900 K": [857, 659, 461, 263]}, "c": {"300 K": [757, 559, 361, 168], "600 K": [826, 627, 429, 232], "900 K": [864, 665, 467, 269]}}, "conductivity_over_relaxation_time_1e18_per_ohm_m_s": {"300 K": [0.0056, 0.056, 0.56, 5.0], "600 K": [0.0033, 0.033, 0.33, 3.1], "900 K": [0.0023, 0.023, 0.23, 2.2]}, "conductivity_over_relaxation_time_by_axis_1e18_per_ohm_m_s": {"a": {"300 K": [0.004, 0.04, 0.39, 3.5], "600 K": [0.0023, 0.023, 0.23, 2.1], "900 K": [0.0016, 0.016, 0.16, 1.5]}, "c": {"300 K": [0.0089, 0.089, 0.88, 8.1], "600 K": [0.0054, 0.054, 0.54, 5.0], "900 K": [0.0039, 0.039, 0.38, 3.7]}}, "fermi_level_below_the_valence_band_top_eV": {"300 K": [-0.16, -0.1, -0.04, 0.03], "600 K": [-0.4, -0.28, -0.16, -0.03], "900 K": [-0.65, -0.47, -0.29, -0.1]}, "conductivity_mass_in_electron_masses": {"300 K": [5.0, 5.0, 5.1, 5.6], "600 K": [8.4, 8.4, 8.5, 9.2], "900 K": [12, 12, 12, 13]}, "seebeck_mass_in_electron_masses": {"300 K": [7.5, 7.5, 7.5, 7.0], "600 K": [6.4, 6.4, 6.4, 6.2], "900 K": [5.7, 5.7, 5.7, 5.6]}, "highest_power_factor_over_relaxation_time_1e10_W_per_m_K2_s": {"300 K": 14, "600 K": 16, "900 K": 16}, "doping_at_that_power_factor_per_cm3": {"300 K": 8e+20, "600 K": 1e+21, "900 K": 1e+21}, "seebeck_coefficient_at_that_power_factor_microvolt_per_K": {"300 K": 180, "600 K": 230, "900 K": 266}, "gap_of_these_bands_eV": 3.87}, "structure": {"cell": {"a": 5.325, "c": 10.291}, "sites": [["Ag", "2b", 0, 0, 0], ["Zn", "2c", "1/3", "2/3", 0.25], ["Rh", "2d", "2/3", "1/3", 0.25], ["F", "12i", 0.0075, 0.363, 0.6463]], "relaxed_in": "r²SCAN", "starting_structure": "a calculated one from the Alexandria database"}, "ground_state": {"method": "r²SCAN", "program": "dft", "energy_above_hull_meV_per_atom": 19, "magnetic_order": "none"}, "notes_on_the_results": {"notes": ["The holes are so heavy that they may hop rather than move in bands, which the calculation assumes.", "The bands are r²SCAN's, corrected by a fit to HSE06's own levels at 50 k-points. Near the edges the fit misses a point that is left out of it by about 11 meV, on average.", "The bands have a gap of 3.87 eV, against a gap of 2.19 eV in r²SCAN with spin–orbit coupling.", "Within 0.3 eV of their top, the valence bands have maxima at Γ (one valley, shared by 2 bands), at a point near k = (0.67, −0.33, 0.39) (2 valleys, 0.14 eV lower), at A (one valley, 0.15 eV lower), at a point near k = (0.39, −0.19, 0.22) (6 valleys, 0.25 eV lower) and further off at other points. Here k is in the reciprocal axes of the conventional cell. Near the valence band's top the fit misses one of HSE06's own levels by 27 meV, so a valley there may be only the fit's, and the holes' masses and coefficients may be well off. Valleys with a barrier of under 15 meV between them count as one.", "The highest power factor is sought among the dopings of 10¹⁷ to 10²¹ per cm³ that give the coefficient the carriers' own sign, and leave the Fermi level within 0.5 eV of the gap. At 600 and 900 K it is still rising at one of those limits."]}, "run_times": {"this_property": ["r²SCAN+SOC single point with band energies, 3 runs (18 atoms, 48 k-points): from 9 s (bands at 8 k-points) to 31 s (bands at 70 k-points) on 16 vCPUs (AMD EPYC), summing to 58 s.", "Gaussian-process model of a hybrid's correction to the bands, 4 runs: 1 to 2 s each on 4 vCPUs (AMD EPYC), summing to 7 s.", "HSE06+SOC single point with band energies, 7 runs (18 atoms, 32 k-points, bands at 6 k-points, light settings): 94 s to 2.5 min each on 32 vCPUs (AMD EPYC), summing to 15 min.", "BoltzTraP2, band interpolation and Boltzmann transport (18 atoms, 18 bands, 58 irreducible k-points): 5 s on 4 vCPUs (AMD EPYC).", "BoltzTraP2, band interpolation and search for valleys (18 atoms, 18 bands, 58 irreducible k-points): 2 s on 4 vCPUs (AMD EPYC).", "Together these used 8.2 vCPU-hours."]}}